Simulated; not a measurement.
{"formula": "Sr4SnO6", "space_group": "R-3c", "property": "surface energy and band edges", "of": {"face": "(1 1 -2 0)", "termination": "2 Sr, with 2 O at 0.09 Å beneath it as cut"}, "method": {"name": "r²SCAN on a slab, with HSE06 for the band edges that are marked so", "program": "dft", "known_error": "In our tests on ten faces, ionisation energies were on average 0.4 eV off in HSE06 and 0.8 in r²SCAN, and up to 1.1 and 1.7 too low (MgO), and seven faces' affinities 0.3 and 0.4 eV off on average, and up to 0.9 and 1.2; the surface energy is untested."}, "notes": ["The band edges are the crystal's own, and leave out the face's states in the gap.", "The cut breaks 23.3 Sr–O (2.60 to 2.88 Å) bonds per nm², for the two new faces together.", "The slab is bare and stoichiometric. A learned potential (PET-OMat) chose its cut and starting positions, from which r²SCAN relaxed it, with its middle held. A reconstruction may have been missed.", "The values leave out spin–orbit coupling.", "The remaining notes are on the crystal's structure and ground state.", "The gap in r²SCAN is typically 20 to 30% too narrow, by our tests."], "caution": "Some of these results are doubtful; see the notes after them.", "values": {"surface_energy_J_per_m2": 0.87, "ionisation_energy_eV": 4.31, "electron_affinity_eV": 0.57, "ionisation_energy_hse06_eV": 5.0, "electron_affinity_hse06_eV": 0.31, "gap_at_face_eV": 3.18, "filled_surface_states_above_valence_top_eV": 0.15, "empty_surface_states_below_conduction_bottom_eV": 0.41, "tensile_surface_stress_averaged_over_directions_N_per_m": 0.2, "outer_atoms_move_out_from_slab_middle_A": {"Sr": -0.24}}, "structure": {"cell": {"a": 9.895, "c": 12.044}, "sites": [["Sr", "6a", 0, 0, 0.25], ["Sr", "18e", 0.3597, 0, 0.25], ["Sn", "6b", 0, 0, 0], ["O", "36f", 0.0275, 0.1851, 0.3987]], "relaxed_in": "r²SCAN", "starting_structure": "a calculated one from the Alexandria database", "slab": {"atoms": 110, "thickness_A": 24.7, "surface_cell": {"a": 6.98, "b": 9.85, "gamma": 90.3}}}, "ground_state": {"method": "r²SCAN", "program": "dft", "energy_above_hull_meV_per_atom": 25, "magnetic_order": "none"}, "notes_on_the_results": {"notes": ["The lowest of the face's empty states lies only 0.98 eV under the vacuum level, and so may reach well outside the face."]}, "run_times": {"this_property": ["The learned potential PET-OMat, first guess at the structure, which DFT may not use (22 atoms): 10 s on 4 vCPUs (AMD EPYC).", "The learned potential PET-OMat, screening and relaxations of candidate slabs, 3 runs (at most 128 atoms): from 56 s (1 face) to 7.1 min (12 faces) on 16 vCPUs, summing to 12 min.", "r²SCAN relaxation in a fixed cell (66 atoms, 6 k-points, cell with vacuum, 5 steps): 87 s on 4 vCPUs (Intel Xeon Platinum 8488C).", "r²SCAN relaxation in a fixed cell, 5 runs (cell with vacuum): from 28 s (66 atoms, 4 k-points, 7 steps) to 59 s (110 atoms, 4 k-points, 6 steps) on 16 vCPUs (AMD EPYC), summing to 3.3 min.", "r²SCAN single point, 10 runs (cell with vacuum): from 11 s (66 atoms, 4 k-points) to 1.8 min (110 atoms, 9 k-points) on 16 vCPUs, summing to 7.2 min.", "r²SCAN single point, 5 runs: from 14 s (22 atoms, 36 k-points) to 2.3 min (44 atoms, 9 k-points, cell with vacuum) on 4 vCPUs (Intel Xeon), summing to 4.1 min.", "r²SCAN single point with band energies, 3 runs (9 k-points, cell with vacuum): from 51 s (66 atoms, bands at 20 k-points) to 3.2 min (110 atoms, bands at 14 k-points) on 16 vCPUs (AMD EPYC), summing to 5.3 min.", "r²SCAN single point with band energies (22 atoms, 3×3×3 k-mesh, bands at 1 k-point): 13 s on 4 vCPUs (Intel Xeon).", "HSE06 single point with band energies (22 atoms, 3×3×3 k-mesh, bands at 3 k-points): 28 s on 16 vCPUs (AMD EPYC).", "HSE06 single point, 3 runs (4 k-points, cell with vacuum): from 28 s (44 atoms) to 4.2 min (66 atoms) on 16 vCPUs, summing to 5.5 min.", "Together these used 9.6 vCPU-hours.", "These runs were for 4 cuts of its faces together."]}}